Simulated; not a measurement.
{"formula": "ZnScCrS4", "space_group": "Imma", "property": "band gap and magnetic moments under pressure", "method": {"name": "r²SCAN, from cells of slightly less and more volume with the shape and atoms relaxed, at 0 K", "program": "dft", "known_error": "In our tests of r²SCAN on nine mostly stiff crystals without moments, the gap's dE/d ln V was on average 1.0 eV from the measured one and its dE/dP 7 meV per GPa, though a soft crystal's error per GPa can be many times that, and those tests say nothing of a magnet's slopes."}, "notes": ["The remaining notes are on the crystal's structure and ground state.", "r²SCAN can choose the wrong magnetic order, or give one to a crystal that really has none."], "caution": "Some of these results are doubtful; see the notes after them.", "structure": {"cell": {"a": 7.238, "b": 7.263, "c": 10.244}, "sites": [["Zn", "4e", 0, 0.25, 0.6281], ["Sc", "4c", 0.25, 0.25, 0.25], ["Cr", "4a", 0, 0, 0], ["S", "8h", 0, 0.0058, 0.237], ["S", "8i", 0.2279, 0.25, 0.9999]], "relaxed_in": "r²SCAN", "starting_structure": "a calculated one from the Alexandria database"}, "values": {"gap_slope_with_pressure_meV_per_GPa": null, "gap_slope_with_log_volume_eV": null, "least_direct_gap_slope_with_log_volume_eV": 2.04, "log_moment_slope_with_log_volume": 0.34, "hydrostatic_bulk_modulus_GPa": 86.7}, "ground_state": {"method": "r²SCAN", "program": "dft", "energy_above_hull_meV_per_atom": 30, "band_gap_eV": 1.37, "magnetic_order": "antiferromagnetic"}, "notes_on_the_results": {"notes": ["With 2% less and more volume (steps of 0.02 in ln V), and the shape and atoms relaxed, in the same magnetic order, the pressure changes by +1.81 and −1.66 GPa, which is a bulk modulus of 86.7 GPa. Each 1% of volume changes a by 0.35%, b by 0.31% and c by 0.34%.", "The r²SCAN gap changes by −54 meV when squeezed and by +45 meV when stretched. Those make no single slope, as the top of the valence bands moves to another k-point when stretched. The squeezed side alone gives a dE/d ln V of 2.69 eV and the stretched side 2.26, and neither counts as a result.", "The least direct gap changes by −43 meV when squeezed and by +38 meV when stretched, so its dE/d ln V is 2.04 eV and its dE/dP is −23.5 meV per GPa.", "The integral of the spin density's size, which is 0.50 μB per atom, changes by −0.67% when squeezed and by +0.69% when stretched, so d ln m/d ln V is 0.34.", "The remaining notes are on the crystal's structure and ground state.", "Without a U, the gap in r²SCAN of a compound with moments on an open d shell can be several times too narrow."]}, "run_times": {"this_property": ["r²SCAN relaxation in a fixed cell, 6 runs (28 atoms, 72 k-points, spin-polarised): from 22 s (1 step) to 77 s (3 steps) on 16 vCPUs (AMD EPYC), summing to 5.0 min.", "r²SCAN single point with band energies, 3 runs (28 atoms, 72 k-points, spin-polarised): from 28 s (bands at 34 k-points) to 37 s (bands at 33 k-points) on 16 vCPUs (AMD EPYC), summing to 97 s.", "Together these used 1.8 vCPU-hours."]}}